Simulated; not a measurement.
{"material": "amorphous SiO₂/largely crystalline HfO₂ with an oxide layer of 75% Ba and 25% Eu", "family": "dipole layers between amorphous silica and largely crystalline hafnia", "design": {"dopant": "Eu", "codopant": "Ba", "share": 75}, "added_cations_1e14_per_cm2": {"Ba": 5.44, "Eu": 1.81}, "method": "Learned potentials made this structure. NEP89 quenched the two films, and PET-MAD relaxed them, and then, with every mass set to 25 u, melted the middle of the stack at 5000 K, held it at 3200 K for 4.5 ps, cooled it to 1400 K in 9 ps and then to 100 K, and relaxed it. r²SCAN in VASP at 420 eV (PAW, Γ point, dipole correction) then relaxed it for up to 12 steps, towards 0.12 eV/Å. Atoms tagged 0 stayed where the potentials put them, and those tagged 2 moved as one body. A threshold shift is the vacuum step of a blank, which is the same stack with a layer of HfO₂, less this stack's. The learned potential is poor for open 4f shells, so it melted Y in place of Eu, and only the DFT relaxation tells the two apart. There Eu is trivalent, with its 4f electrons held in the core, so their levels are left out of the gap. Our DFT code has no PAW file of Eu, Gd or Yb with 4f in the core, so VASP calculated these cells. The undoped ones are our DFT code's.", "check_against_measurements": "This method missed its check: for six elements, differences between mean shifts were 0.32 V off, where 0.25 was allowed and predicting no change gives 0.44. That supports a large change's direction, and not its size. The other quantities are unchecked. No measured shift was compared for Ba. No measured shift was compared for Eu.", "limits": "There is no silicon channel, gate metal or fixed charge, and the layer was put at the interface by hand. The potentials have no explicit long-range electrostatics. PET-MAD's energies favour large dipoles more than r²SCAN's do, so it probably exaggerates differences between layers. The slab's free faces can set its gap. The melt's height is fixed by an assumed volume for each oxide, which the added thickness mostly repeats.", "note": "This is one small glass. Its step scatters from glass to glass by 0.6 to 1.2 V, depending on the layer, so only the mean of many is a prediction. A state's shares are of its weight inside VASP's PAW spheres, and another division would give other shares.", "zero_of_the_shifts": "The blank only adds HfO₂ to HfO₂, which should shift nothing, yet its vacuum step lies 0.26 ± 0.05 V from that of the stack with no layer, for an unknown cause. So the zero of these shifts is unsure by about that much, and those from the blank were mostly more negative than the measured ones.", "threshold_shift_of_all_cells_V": {"mean": -1.198, "standard_error": 0.086, "cells": 127, "mean_from_the_stack_with_no_layer": -0.934}, "r2SCAN": {"vacuum_step_hafnia_less_silica_eV": 1.343, "slab_gap_eV": 2.595, "highest_filled_state_shares": {"O": 0.9, "Si": 0.0, "Hf": 0.07, "Eu": 0.03, "Ba": 0.0}, "lowest_empty_state_shares": {"O": 0.59, "Si": 0.34, "Hf": 0.01, "Eu": 0.01, "Ba": 0.04}, "threshold_shift_V": -2.091, "largest_force_left_eV_per_angstrom": 0.18, "dopants": {"Ba": {"effective_coordination_number": 4.44, "oxygen_bond_angstrom": 2.6, "share_of_its_oxygens_on_Si": 0.44, "share_of_its_oxygens_on_Hf": 0.64}, "Eu": {"effective_coordination_number": 5.29, "oxygen_bond_angstrom": 2.306, "share_of_its_oxygens_on_Si": 0.09, "share_of_its_oxygens_on_Hf": 0.91}}, "Si_O_Si_bridges": 43, "oxygens_on_one_Si": 10, "O_O_bonds": 0}, "structure_from_the_learned_potentials": {"cell_angstrom": [10.5, 10.5, 29.0], "elements": "O Si Si O Si Si O O O O O O O O Si Si O Si O O Si O Si O O O O O O O O O Si Si Si Si O Si O O O O O O O O O Si Si Si O O Si O Si Si Si O O Si O Si O O O O O O O O Si O O O O Hf O Hf Hf O O Hf O O Hf O O O O O O O O O Hf O O O O Hf Hf O Hf Hf Hf O O Hf O Hf O O Hf Hf Hf O Hf O Hf Hf O Hf O O O O O O O O O O O O Hf O O Hf O O Hf Hf O O Eu O Ba Ba Eu O O O Ba Ba O Ba O O O Ba O", "tags": "00111101010010011110101010000111100000111001111110000100010111100000100121211221211121122222111212121221122221222221121211111112212111122221121211111111111111111", "positions_angstrom": [[3.792, 8.636, 7.39], [7.759, 6.128, 5.657], [9.526, 1.28, 9.177], [5.462, 8.873, 12.291], [10.474, 8.806, 8.632], [2.188, 9.273, 10.77], [2.529, 9.743, 5.461], [4.02, 4.893, 9.533], [0.84, 8.974, 7.265], [9.551, 7.447, 8.681], [9.82, 1.981, 7.793], [0.315, 0.647, 5.773], [0.936, 8.698, 9.912], [5.934, 2.507, 5.367], [5.158, 8.145, 8.132], [0.647, 6.814, 14.489], [9.177, 0.701, 12.569], [3.209, 1.094, 8.847], [5.836, 2.923, 9.584], [5.305, 6.587, 7.749], [1.755, 0.53, 13.35], [7.894, 6.068, 7.268], [5.946, 5.05, 12.152], [7.062, 10.428, 5.321], [8.363, 2.309, 9.792], [6.581, 5.103, 5.209], [7.075, 1.338, 7.519], [5.059, 8.904, 5.084], [7.426, 7.683, 5.248], [5.251, 8.293, 9.714], [3.14, 8.002, 11.148], [6.397, 0.423, 9.998], [8.479, 3.758, 10.579], [0.003, 4.905, 5.796], [1.467, 10.311, 6.546], [2.9, 5.617, 5.59], [6.392, 8.9, 7.389], [5.436, 4.038, 5.675], [5.307, 6.368, 11.412], [6.398, 5.437, 13.609], [9.645, 3.361, 11.693], [0.161, 3.307, 5.643], [8.515, 2.015, 5.47], [7.216, 4.37, 11.349], [1.613, 9.978, 12.087], [0.125, 1.341, 10.37], [3.205, 2.422, 9.91], [10.17, 1.773, 11.908], [6.092, 1.45, 8.842], [7.073, 1.446, 5.901], [10.377, 5.223, 7.395], [4.625, 1.343, 8.099], [3.629, 8.592, 5.754], [8.954, 4.971, 9.579], [6.535, 8.962, 5.75], [9.963, 1.967, 6.173], [4.356, 5.309, 8.014], [3.245, 0.758, 13.802], [9.2, 5.596, 5.075], [4.457, 3.463, 10.199], [3.036, 10.329, 9.855], [4.762, 7.901, 11.262], [9.453, 10.129, 8.868], [1.372, 5.433, 5.122], [4.016, 4.548, 5.003], [2.956, 5.472, 7.216], [5.168, 4.098, 7.29], [2.117, 0.875, 7.62], [1.05, 1.948, 12.767], [3.246, 7.139, 5.183], [9.157, 5.873, 8.248], [0.921, 6.892, 12.91], [4.28, 7.44, 23.997], [0.782, 6.403, 20.141], [0.782, 10.254, 23.952], [5.857, 10.231, 19.755], [9.745, 6.685, 18.189], [0.782, 3.635, 22.462], [4.282, 8.886, 22.475], [8.2, 1.929, 16.587], [6.034, 5.05, 21.98], [5.539, 6.129, 16.907], [4.323, 9.061, 20.368], [1.835, 7.328, 15.488], [4.281, 3.634, 22.464], [4.122, 0.893, 19.355], [8.306, 8.437, 12.849], [6.034, 10.299, 21.99], [0.781, 5.0, 23.937], [7.779, 10.254, 23.951], [7.784, 5.001, 23.937], [2.532, 5.048, 21.981], [7.447, 6.792, 16.72], [6.504, 9.263, 18.003], [6.08, 5.178, 19.892], [7.779, 2.196, 23.993], [2.203, 9.302, 18.132], [7.779, 7.441, 23.995], [0.789, 5.174, 14.879], [6.031, 6.296, 23.567], [9.445, 9.508, 14.003], [4.28, 2.194, 23.995], [0.782, 8.888, 22.477], [2.2, 5.403, 16.423], [7.825, 2.913, 18.369], [2.532, 2.52, 22.18], [9.532, 7.773, 22.185], [7.782, 8.887, 22.476], [9.53, 10.3, 21.995], [9.634, 5.21, 19.8], [6.031, 7.773, 22.184], [2.531, 10.301, 21.992], [9.531, 6.295, 23.567], [9.53, 1.053, 23.576], [2.531, 6.296, 23.567], [0.817, 9.003, 20.391], [0.849, 7.798, 18.697], [0.782, 2.196, 23.991], [9.726, 10.426, 19.931], [6.031, 1.049, 23.574], [2.323, 6.505, 18.05], [2.576, 10.284, 19.824], [4.728, 3.865, 11.799], [4.39, 4.083, 20.25], [0.975, 0.939, 19.534], [6.274, 4.312, 17.973], [8.88, 1.487, 19.263], [9.53, 2.521, 22.181], [4.286, 10.252, 23.949], [9.792, 7.658, 14.861], [4.282, 5.0, 23.937], [2.05, 3.823, 17.623], [4.073, 4.972, 16.072], [7.705, 3.866, 20.284], [7.033, 0.318, 16.7], [9.532, 5.048, 21.979], [6.03, 2.521, 22.18], [7.78, 3.635, 22.462], [2.532, 7.774, 22.185], [0.621, 3.83, 20.375], [8.041, 7.81, 18.442], [2.531, 1.051, 23.575], [7.77, 9.28, 20.28], [0.782, 7.44, 23.996], [7.189, 7.387, 14.542], [5.261, 7.557, 15.528], [1.652, 4.756, 12.286], [3.44, 9.276, 15.893], [2.358, 4.902, 19.723], [0.77, 10.435, 14.495], [5.277, 6.643, 18.755], [7.95, 9.693, 15.231], [0.311, 1.998, 17.31], [5.645, 0.838, 13.088], [9.437, 4.033, 18.173], [4.355, 2.573, 17.439], [7.812, 6.429, 19.877], [5.468, 0.751, 15.692], [6.421, 1.308, 18.468], [7.72, 8.912, 10.57], [9.616, 9.2, 18.302]]}, "structure_after_r2SCAN": {"cell_angstrom": [10.5, 10.5, 29.0], "elements": "O Si Si O Si Si O O O O O O O O Si Si O Si O O Si O Si O O O O O O O O O Si Si Si Si O Si O O O O O O O O O Si Si Si O O Si O Si Si Si O O Si O Si O O O O O O O O Si O O O O Hf O Hf Hf O O Hf O O Hf O O O O O O O O O Hf O O O O Hf Hf O Hf Hf Hf O O Hf O Hf O O Hf Hf Hf O Hf O Hf Hf O Hf O O O O O O O O O O O O Hf O O Hf O O Hf Hf O O Eu O Ba Ba Eu O O O Ba Ba O Ba O O O Ba O", "tags": "00111101010010011110101010000111100000111001111110000100010111100000100121211221211121122222111212121221122221222221121211111112212111122221121211111111111111111", "positions_angstrom": [[3.792, 8.636, 7.39], [7.759, 6.128, 5.657], [9.503, 1.279, 9.179], [5.487, 8.826, 12.284], [10.467, 8.818, 8.635], [2.186, 9.276, 10.779], [2.529, 9.743, 5.461], [4.018, 4.869, 9.516], [0.84, 8.974, 7.265], [9.567, 7.443, 8.658], [9.82, 1.981, 7.793], [0.315, 0.647, 5.773], [0.929, 8.742, 9.905], [5.934, 2.507, 5.367], [5.158, 8.145, 8.132], [0.661, 6.874, 14.166], [9.186, 0.774, 12.568], [3.208, 1.09, 8.852], [5.828, 2.893, 9.583], [5.305, 6.587, 7.749], [1.782, 0.594, 13.323], [7.894, 6.068, 7.268], [5.928, 5.034, 12.14], [7.062, 10.428, 5.321], [8.339, 2.312, 9.77], [6.581, 5.103, 5.209], [7.075, 1.338, 7.519], [5.059, 8.904, 5.084], [7.426, 7.683, 5.248], [5.233, 8.278, 9.707], [3.135, 8.003, 11.141], [6.426, 0.368, 9.962], [8.463, 3.76, 10.566], [0.003, 4.905, 5.796], [1.467, 10.311, 6.546], [2.9, 5.617, 5.59], [6.392, 8.9, 7.389], [5.436, 4.038, 5.675], [5.295, 6.342, 11.373], [6.395, 5.418, 13.586], [9.647, 3.387, 11.651], [0.161, 3.307, 5.643], [8.515, 2.015, 5.47], [7.195, 4.372, 11.314], [1.625, 10.017, 12.076], [0.118, 1.355, 10.346], [3.193, 2.42, 9.889], [10.183, 1.815, 11.887], [6.096, 1.426, 8.849], [7.073, 1.446, 5.901], [10.377, 5.223, 7.395], [4.625, 1.343, 8.099], [3.629, 8.592, 5.754], [8.932, 4.963, 9.55], [6.535, 8.962, 5.75], [9.963, 1.967, 6.173], [4.356, 5.309, 8.014], [3.277, 0.832, 13.738], [9.2, 5.596, 5.075], [4.454, 3.443, 10.198], [3.043, 10.316, 9.84], [4.753, 7.879, 11.264], [9.438, 10.132, 8.839], [1.372, 5.433, 5.122], [4.016, 4.548, 5.003], [2.956, 5.472, 7.216], [5.168, 4.098, 7.29], [2.117, 0.875, 7.62], [1.083, 2.0, 12.701], [3.246, 7.139, 5.183], [9.157, 5.873, 8.248], [0.722, 6.846, 12.565], [4.204, 7.577, 23.817], [0.713, 6.562, 19.953], [0.707, 10.391, 23.772], [5.759, 10.368, 19.627], [9.6, 6.84, 18.103], [0.706, 3.772, 22.282], [4.207, 9.023, 22.295], [8.102, 2.064, 16.43], [5.959, 5.186, 21.801], [5.458, 6.17, 16.804], [4.241, 9.188, 20.201], [2.011, 7.343, 14.941], [4.206, 3.771, 22.285], [4.033, 0.959, 19.118], [8.309, 8.605, 12.819], [5.958, 10.436, 21.811], [0.706, 5.137, 23.758], [7.704, 10.391, 23.772], [7.708, 5.138, 23.758], [2.457, 5.185, 21.802], [7.334, 6.933, 16.689], [6.378, 9.367, 17.898], [5.979, 5.252, 19.75], [7.704, 2.333, 23.813], [2.081, 9.424, 17.97], [7.704, 7.578, 23.816], [0.749, 5.244, 14.635], [5.955, 6.433, 23.388], [9.446, 9.618, 14.02], [4.204, 2.331, 23.816], [0.706, 9.025, 22.298], [2.176, 5.513, 16.14], [7.766, 3.053, 18.218], [2.457, 2.657, 22.0], [9.456, 7.91, 22.006], [7.706, 9.024, 22.296], [9.455, 10.437, 21.816], [9.563, 5.35, 19.655], [5.955, 7.91, 22.005], [2.456, 10.438, 21.813], [9.455, 6.432, 23.388], [9.454, 1.19, 23.397], [2.456, 6.433, 23.388], [0.732, 9.144, 20.221], [0.71, 7.952, 18.529], [0.706, 2.333, 23.812], [9.674, 10.576, 19.775], [5.956, 1.186, 23.394], [2.09, 6.682, 17.683], [2.491, 10.387, 19.671], [4.719, 3.852, 11.781], [4.341, 4.116, 20.107], [0.923, 1.066, 19.384], [6.212, 4.417, 17.79], [8.862, 1.619, 19.039], [9.455, 2.658, 22.002], [4.21, 10.389, 23.769], [9.906, 7.776, 14.716], [4.207, 5.137, 23.758], [2.004, 3.96, 17.349], [4.048, 5.044, 15.869], [7.624, 3.969, 20.109], [7.0, 0.429, 16.659], [9.457, 5.185, 21.8], [5.954, 2.658, 22.001], [7.705, 3.772, 22.283], [2.457, 7.911, 22.005], [0.553, 3.997, 20.172], [7.952, 7.975, 18.376], [2.456, 1.188, 23.395], [7.712, 9.41, 20.113], [0.706, 7.577, 23.816], [7.15, 7.452, 14.491], [5.189, 7.603, 15.404], [1.7, 4.727, 12.212], [3.425, 9.311, 15.845], [2.345, 5.078, 19.492], [0.775, 10.537, 14.461], [4.914, 6.555, 18.619], [7.937, 9.784, 15.211], [0.245, 2.15, 17.185], [5.74, 0.77, 13.134], [9.346, 4.19, 18.011], [4.281, 2.664, 17.282], [7.64, 6.545, 19.719], [5.443, 0.798, 15.623], [6.378, 1.438, 18.368], [7.736, 8.818, 10.567], [9.529, 9.36, 18.14]]}, "run_times": ["melt and quench of 2 cells with the learned potential PET-MAD, 64 runs (161 atoms): 1,944 to 5,264 s each on 4 vCPUs (AMD EPYC, Intel Xeon).", "r²SCAN relaxation in VASP, 128 runs (161 atoms): 1,142 to 6,429 s each on 16 vCPUs (AMD EPYC, Intel Xeon).", "HSE06 single point in VASP, 4 runs (161 atoms): 1,401 to 2,580 s each on 16 vCPUs (AMD EPYC)."]}